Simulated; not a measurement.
{"film": "amorphous In–Sn–Zn oxide (In:Sn:Zn = 1:1:1)", "atoms_in_a_cell": {"In": 20, "Sn": 20, "Zn": 20, "O": 90}, "method": "Plane-wave PAW calculations in our DFT code, on periodic amorphous cells of 52 to 72 metal atoms, which a learned potential quenched and r²SCAN relaxed. The other methods are single points there, and the nuclei are at rest. DD-PBE0 has 1/ε∞ of exact exchange, and HISS is a double range-separated hybrid. DD-RSH-CAM has Thomas and Fermi's range here, counting any filled outer d shells, which isn't fitted to ε(q) as the published method's is. In the gaps that share is 0.256 and that range 1.28 Å⁻¹, while for ε∞ DD-PBE0's share is 1.11 over r²SCAN's ε∞ of the cell. The structures are from the one k-point (¼, ¼, ¼), and the levels and masses from a 2×2×2 mesh that includes Γ. Permittivities are by perturbation theory, with the field on a shifted 2×2×2 mesh in r²SCAN, and at that one k-point in DD-PBE0, which lowered a hybrid's ε∞ by 1% in a cell of InGaZnO₄. The middle of the smooth cutoff is at 540 eV, or 510 in the hybrids and 570 in TASK, and the ageing's trials were at 330.", "film's_making": "The film is modelled by 6 cubic and periodic cells of 150 atoms, with no surface and no hydrogen of their own. They're fully oxidised (In at +3, Sn at +4, Zn at +2), so no cation dopes them, and they have no carriers. A learned potential cooled each from a melt, at 30 K/ps from 1,900 to 700 K, at no pressure. Its cations began mixed at random, and cells so small can't show whether they would separate. 1 more of this film's cells was dropped for beginning to crystallise. r²SCAN relaxed the cells to zero pressure, though a cube keeps a shear stress, mostly of 1 to 2 GPa, and aged them: it put a vacancy (neutral, and +2) or a proton at each O, or a hydride beside each metal atom, relaxed, undid that and relaxed again, and kept forms that were over 0.04 eV lower with no O–O or metal–metal bond. A wider search can still find lower ones. A sputtered or ALD film isn't made so, and its structure may differ.", "definitions": "The gap is from the highest filled level to the lowest empty one. The former is a localised tail state, so it isn't a Tauc gap. An edge's zero is the electrostatic potential within 0.5 Å of the O nuclei, less the free atom's, as a mean. It depends on the PAW datasets, so only changes between films in one method mean anything. Those aren't band offsets, since the zero moves with O's neighbours, as a core level does. The mass is the mean of three at the conduction band's minimum, with no carriers. The ions' part is harmonic and at fixed strain, and one soft mode can raise it greatly, so a film's is its cells' median. A metal atom is bonded to each O within 2.65 Å for In, 2.6 Å for Sn and 2.5 Å for Zn. The number of atoms that a state is spread over is the inverse of the sum of their shares' squares. Bragg strength is the mean of the three largest |⟨exp(ik·r)⟩|², and crystal-like atoms are counted by Steinhardt's q₆, each for the more ordered of the cations and the anions. A cell that passed 0.35 or 25% was dropped.", "known_errors": "The following tests are of the same methods in amorphous In–Ga–Zn oxides, and not in this film. In one cell of InGaZnO₄, Γ alone gave gaps within 0.05 eV (1.1%) of this mesh's in r²SCAN, TASK, HSE06, PBE0, DD-RSH-CAM and G₀W₀, and finer meshes raised r²SCAN's ε∞ by 0.4%. G₀W₀'s gap there, at Γ, was 21% wider from HSE06 than from r²SCAN. Before any ageing, eight cells of InGaZnO₄ that were three times as large had mean gaps at Γ 11 ± 4% narrower in r²SCAN and 7 ± 2% in HSE06 than eight of 168 atoms (with standard errors). So the gap isn't converged in size, probably since a larger cell holds a deeper tail state. In r²SCAN those cells were 1.3 ± 0.8% denser, and their mean bonds 0.1 to 0.2% longer. For ten cells drawn at random across the films, r²SCAN in VASP (at 600 eV, with its own PAW datasets) gave gaps at Γ 1.2 to 2.7% narrower than our DFT code's, and pressures of 0.8 to 1.1 GPa, which our DFT code's stiffnesses turn into 0.8 to 1.2% more volume. With harder datasets, at 750 eV and Γ alone, one of them had −0.6 GPa.", "lab_check": "Measured amorphous oxides with Sn, Si or Mg were compared with the nearest of our films, or with a mean of two. Films with W, Al, Hf or any other added cation weren't checked, nor were any masses, edges or permittivities. Four densities, of In–Si and In–Sn oxides, were 7.2% off in r²SCAN (root mean square), and their changes by 60% of the measured ones, which misses our bars of 5 and 50%. In–Si's three were 5 to 9% too high and In–Sn's 4% too low, but they were measured in different ways. With no bar set, ours were 16 and 21% denser than an ALD Sn–Zn oxide and SnO₂ from solution. The peaks of nine In–O, Sn–O and Zn–O bond lengths were 0.8% off (root mean square), within our bar of 2%. Against six measured gaps of oxides with Sn or Mg, HSE06's were 17 to 45% too narrow (31% on average), which misses our bar of 15%, r²SCAN's 63% and TASK's 36%, while DD-RSH-CAM's were on average 18% too wide. HISS's and DD-PBE0's were 12 and 15% off, either way (root mean squares). No method gave the changes from film to film better than guessing none, though the papers' ways of reading a gap differ by about as much as their films do. A measured gap is an extrapolated onset, which leaves out the tail states that set these.", "cell": 3, "structure_in_r²SCAN": {"cube's_side_Å": 12.3574, "positions_Å": ["In 1.566 7.054 3.495", "In 1.678 8.095 8.754", "In 7.112 2.576 11.369", "In 1.456 1.966 5.256", "In 7.722 0.758 5.589", "In 4.736 2.691 5.638", "In 4.293 4.178 11.847", "In 12.019 2.985 8.004", "In 6.183 1.447 8.530", "In 1.076 10.543 3.897", "In 10.303 4.871 2.608", "In 7.983 8.146 9.321", "In 9.821 10.403 5.129", "In 8.704 3.807 7.990", "In 3.341 0.094 7.505", "In 10.302 7.695 0.132", "In 3.683 10.618 1.506", "In 0.764 5.598 0.762", "In 4.807 8.811 3.897", "In 11.040 9.718 9.676", "Sn 7.066 10.913 3.353", "Sn 7.936 7.616 2.481", "Sn 4.469 10.037 9.990", "Sn 1.322 11.592 10.529", "Sn 11.738 1.093 2.255", "Sn 1.715 5.059 9.889", "Sn 1.938 8.304 11.993", "Sn 0.693 2.475 12.039", "Sn 8.676 6.686 5.846", "Sn 10.427 4.196 11.196", "Sn 8.616 1.942 2.562", "Sn 10.375 0.890 11.055", "Sn 4.585 6.742 1.443", "Sn 2.392 5.441 6.273", "Sn 6.056 10.730 6.895", "Sn 10.740 6.384 8.915", "Sn 5.218 7.704 7.344", "Sn 0.460 11.403 6.981", "Sn 9.188 10.854 1.147", "Sn 7.840 11.558 10.023", "Zn 5.907 5.943 4.633", "Zn 5.367 4.635 8.593", "Zn 6.491 9.174 0.062", "Zn 3.775 4.108 3.331", "Zn 2.799 8.899 6.001", "Zn 11.835 5.240 5.747", "Zn 7.615 6.052 11.892", "Zn 7.756 3.950 4.615", "Zn 4.973 7.154 10.440", "Zn 12.302 9.828 1.465", "Zn 11.015 7.533 3.770", "Zn 12.066 8.401 6.359", "Zn 3.836 11.968 4.489", "Zn 6.013 0.554 1.099", "Zn 3.184 2.995 8.377", "Zn 10.646 1.708 5.442", "Zn 6.591 4.267 1.615", "Zn 10.113 0.245 7.779", "Zn 3.879 0.944 11.046", "Zn 2.853 1.165 2.176", "O 4.948 2.281 11.790", "O 9.731 0.330 2.008", "O 9.976 8.314 5.401", "O 12.333 5.684 2.663", "O 7.461 10.892 5.414", "O 0.900 3.895 6.127", "O 1.634 11.865 8.572", "O 6.894 8.890 3.574", "O 2.636 8.947 4.053", "O 4.661 6.824 3.442", "O 3.882 8.775 11.419", "O 2.560 5.269 4.264", "O 6.557 2.168 6.559", "O 11.085 4.939 7.543", "O 6.691 6.499 1.386", "O 10.504 2.771 2.372", "O 11.659 1.060 0.214", "O 11.138 10.904 7.914", "O 9.225 2.583 11.554", "O 5.040 10.857 3.374", "O 0.104 8.658 3.120", "O 1.805 9.951 0.761", "O 6.563 9.104 8.035", "O 0.091 7.501 0.155", "O 7.103 11.194 1.323", "O 7.243 12.027 7.953", "O 4.667 11.098 8.341", "O 1.936 4.201 11.858", "O 11.682 11.650 10.532", "O 7.186 0.588 3.530", "O 5.703 4.023 4.331", "O 9.267 0.604 9.420", "O 9.076 10.329 3.160", "O 8.299 8.838 0.845", "O 3.737 4.463 9.772", "O 10.731 9.781 0.406", "O 2.027 11.805 5.706", "O 0.716 6.859 5.543", "O 9.529 5.652 12.345", "O 8.996 11.858 11.751", "O 6.580 4.459 11.961", "O 4.966 12.308 5.996", "O 10.072 2.341 7.363", "O 8.168 4.785 6.293", "O 6.590 7.054 6.062", "O 1.713 6.034 8.093", "O 1.402 9.432 7.141", "O 3.859 8.476 8.776", "O 1.833 1.098 11.174", "O 4.572 4.595 1.668", "O 1.040 9.519 10.381", "O 10.100 7.803 10.352", "O 4.169 1.429 9.000", "O 3.320 11.415 10.852", "O 11.844 8.005 8.327", "O 2.585 11.734 3.031", "O 7.840 6.319 4.009", "O 2.451 6.987 1.397", "O 3.297 2.211 3.920", "O 9.077 7.084 7.836", "O 8.892 2.289 4.614", "O 0.014 1.105 6.857", "O 7.152 2.056 1.166", "O 1.404 3.290 9.027", "O 8.929 10.005 9.489", "O 9.358 4.935 9.639", "O 11.792 3.999 0.317", "O 1.215 2.025 1.631", "O 3.009 1.950 6.631", "O 4.928 8.836 1.463", "O 9.682 12.332 5.879", "O 12.120 1.507 4.197", "O 1.987 6.935 10.533", "O 4.798 9.368 5.996", "O 6.906 7.635 11.025", "O 9.868 7.079 2.215", "O 3.585 7.095 6.311", "O 4.172 0.211 1.008", "O 11.979 5.372 10.242", "O 5.803 6.472 8.806", "O 4.321 6.229 11.922", "O 11.947 10.322 5.410", "O 10.364 5.764 4.657", "O 4.074 4.332 6.959", "O 11.557 2.516 10.329", "O 6.289 10.341 10.794", "O 8.218 4.023 2.651", "O 6.872 3.382 9.080", "O 6.656 0.736 10.475", "O 12.163 11.499 2.518"], "greatest_shear_stress_from_being_held_cubic_GPa": 1.9}, "network_in_r²SCAN": {"percent_of_atoms_by_their_number_of_bonds": {"In": {"4": 5, "5": 35, "6": 60}, "Sn": {"5": 15, "6": 85}, "Zn": {"3": 5, "4": 55, "5": 40}, "O": {"3": 51, "4": 48, "5": 1}}, "bonds'_quartiles_Å": {"In–O": [2.112, 2.167, 2.242], "Sn–O": [2.023, 2.061, 2.12], "Zn–O": [1.945, 2.015, 2.092]}, "percent_of_linked_polyhedra_that_share": {"a corner": 75, "an edge": 25, "a face": 0}, "radius_of_a_cell's_widest_void_to_the_nuclei_Å": 2.4, "Bragg_strength": 0.21, "percent_of_crystal-like_atoms": 5, "mean_Bader_charges_e": {"In": 1.95, "Sn": 2.55, "Zn": 1.32, "O": -1.29}}, "edge_states_in_HSE06": {"highest_filled": {"atoms_that_it_is_spread_over": 17, "percent_on": {"In": 3, "Sn": 1, "Zn": 12, "O": 84}}, "lowest_empty": {"atoms_that_it_is_spread_over": 134, "percent_on": {"In": 20, "Sn": 16, "Zn": 12, "O": 52}}}, "warnings_on_these_values": ["permittivities: soft_polar_mode", "DD-PBE0's ε∞: coarse_field_mesh"], "values": {"gap, in eV": {"r²SCAN": 1.15, "TASK": 1.98, "HSE06": 2.19, "HISS": 3.1, "DD-PBE0": 2.94, "DD-RSH-CAM": 3.69}, "valence edge against a reference at the O atoms, in eV": {"r²SCAN": -10.22, "TASK": -10.69, "HSE06": -11.01, "HISS": -12.0, "DD-PBE0": -11.47, "DD-RSH-CAM": -12.23}, "conduction edge against a reference at the O atoms, in eV": {"r²SCAN": -9.07, "TASK": -8.71, "HSE06": -8.82, "HISS": -8.9, "DD-PBE0": -8.52, "DD-RSH-CAM": -8.54}, "electron's effective mass, in m₀": {"r²SCAN": 0.206, "TASK": 0.253, "HSE06": 0.227}, "optical permittivity ε∞": {"r²SCAN": 4.4, "DD-PBE0": 3.95}, "ions' part of the static permittivity": {"r²SCAN": 11.2}, "density, in g/cm³": {"r²SCAN": 6.53}, "mean In–O bond, in Å": {"r²SCAN": 2.194}, "mean Sn–O bond, in Å": {"r²SCAN": 2.076}, "mean Zn–O bond, in Å": {"r²SCAN": 2.04}, "mean number of bonds of In": {"r²SCAN": 5.55}, "mean number of bonds of Sn": {"r²SCAN": 5.85}, "mean number of bonds of Zn": {"r²SCAN": 4.35}, "mean number of bonds of O": {"r²SCAN": 3.5}}, "ageing_in_r²SCAN": {"trials": 499, "distinct_lower_forms_found,_summed_over_their_rounds": 2, "lower_forms_taken": 1, "each_cell's_fall_in_energy_eV": [0.23], "like_trials_afterwards_at_random_sites": 24, "falls_of_over_0.04_eV_in_those": []}, "note_on_the_runs": "A run of the ageing, or of its test, holds up to about 50 relaxations, of which only the longest gives the steps and atoms below. A figure in a warning there is one run's.", "run_times": ["anneals by molecular dynamics, and relaxations with a learned potential, and not DFT, 3 runs (150 atoms): 143 to 735 s each on one shared H100.", "r²SCAN relaxation of the atoms and the volume, in our DFT code, 2 runs (150 atoms): 38 to 131 s each on 16 vCPUs (AMD EPYC, Intel Xeon).", "rough r²SCAN relaxations that age the cell, in our DFT code, 167 runs (149 to 151 atoms): 167 to 1,372 s each on 8 vCPUs (AMD EPYC, Intel Xeon).", "r²SCAN relaxations of the ageing's lower forms, in our DFT code (150 atoms): 143 s on 16 vCPUs (Intel Xeon).", "permittivities by perturbation theory, in r²SCAN and then DD-PBE0, in our DFT code (150 atoms): 85 s on one H100.", "single points in r²SCAN, TASK, HSE06, HISS, DD-PBE0, DD-RSH-CAM, with the search for lower states, in our DFT code (150 atoms): 145 s on one H100.", "effective masses by perturbation theory, in r²SCAN, TASK and HSE06, in our DFT code (150 atoms): 30 s on one H100.", "r²SCAN relaxations that test the cell's ageing, in our DFT code (151 atoms): 1,991 s on 16 vCPUs (Intel Xeon)."]}